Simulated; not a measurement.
{"what": "the Ga 2p, Zn 2p, In 3d and O 1s XPS lines at a defect", "defect": "a vacancy of O", "place": "6.5 Å into the amorphous InGa₃Zn₂O₈ from interface 2, amorphous InGa₃Zn₂O₈ over amorphous Al₂O₃", "stack": "amorphous Al₂O₃ on amorphous InGa₃Zn₂O₈", "series": ["XPS lines: the O vacancy in a stack of amorphous Al₂O₃ on amorphous InGa₃Zn₂O₈, by its depth at interface 2, amorphous InGa₃Zn₂O₈ over amorphous Al₂O₃"], "model": "The clean cell has 270 atoms and is 11.0 × 11.0 Å in the plane. It repeats 14 Å of amorphous InGa₃Zn₂O₈ and 11 Å of amorphous Al₂O₃, with no vacuum. The periodic stack has 14 Å of amorphous InGa₃Zn₂O₈ and 11 Å of amorphous Al₂O₃, with two abrupt interfaces and no hydrogen. Both glasses were melted and quenched together, with walls to keep their cations from mixing, on the learned potential NEP89, and then annealed on the learned potential PET-MAD, while a restraint kept the layers from polarising along the normal. This one was chosen from 8 that r²SCAN relaxed, by their energies, gaps, built-in fields and odd coordinations. It was quenched as InGaZnO₄, and Ga then replaced half of the In, evenly in depth and on the sites with fewer neighbours. r²SCAN aged it by keeping whichever of 1022 local disturbances lowered it, and relaxed its atoms and its period at a fixed area. The glass rearranged on that replacement, with atoms moving by up to 2.2 Å, so a site may have other neighbours than in the InGaZnO₄ stack. It is one model of many possible local structures.", "method": "XPS binding energies by ΔSCF in VASP 6.6.1, with plane waves to 420 eV and PAW potentials, in the screened hybrid HSE06, the meta-GGA r²SCAN and the GGA PBEsol, each self-consistent. A binding energy is the total energy with one core electron taken from one atom, less the ground state's, with the atoms held. The valence electrons relax about the hole. The hole is spherical and has no spin, and the other core electrons are frozen, so there are no multiplets, spin–orbit splittings, satellites or widths. The structures were relaxed beforehand in our DFT code's HSE06. The runs have the one k-point (¼, ¼, ¼). The electron leaves the cell, and the hole's periodic images are removed by this study's own solution of Komsa and Pasquarello's model, with the layers' calculated optical permittivities. That leaves a lone hole at its nearest interface, with the thick layer on each side going on for ever, and with any layer of under 8.5 Å between them as it is. No layer has free carriers. The defect has the lowest form that a search found near its site, from starts that were built by rule or proposed by learned potentials. It's named as it was built, and its bonds show what it became. Only a few of the added and near atoms have a hole. Most near ones were picked for a bond to an added atom or for the largest change of their potential in our DFT code, so they aren't typical. Each charge has the spin that a search for lower electronic states found in our DFT code, and keeps it with the hole. Of the charges that stayed at the defect, those given are up to three that HSE06 has lowest as the Fermi level crosses the upper half of the gap of amorphous InGa₃Zn₂O₈, with the one at its top, and the neutral one of a bare O vacancy. None under −4 was tried, and those over +4 only for some impurities and added protons. The defect's own images are removed by that model too, with static permittivities, and its cell is lined up with the clean stack at the far atoms. The PAW files are Al_GW, Ga_d, In_d, O and Zn. VASP's warning from BRMIX comes once, as a charged cell's run starts from neutral atoms' densities, and is harmless there. Where mixing didn't settle, a run went on by direct minimisation, and any error from FEXCP is that first try's.", "known_errors": "Against measurements, this study's HSE06 values (r²SCAN's at metals) were off on average by 0.32 eV (28.4%) in 55 shifts of atoms at interfaces or defects (with the right sign in 50 of the 51 of 0.3 eV or more), 0.33 eV (12.1%) in 16 shifts between layers (with the right sign in 16 of the 16 of 0.3 eV or more) and 0.42 eV (42% of a typical shift of 1 eV) in 38 lines counted from another element's or from a metal's Fermi level. Our marks are 25% with nine right signs in ten for each of the first two groups, and 0.5 eV for the third. By those, the first misses. Without GeO₂'s values, whose miss led us to change Ge's PAW file, the first group was 0.29 eV (26.6%) off, and the first misses. 49 more measured values have no calculated one. A measured peak's assignment to a bonding is itself often inferred, and some were measured on another shell, as Ga's and Ge's 3d. Of the shifts in the first two groups, Ga's 6 were 0.39 eV (55%) off, too small; In's 2 were 0.20 eV (41%) off, too small; O's 12 were 0.50 eV (32.1%) off. As a test of the frozen core, HSE06's shifts between gas molecules were set against all-electron ΔSCF in PySCF: Ga 2p was, on average over 2 shifts, 0.08 eV (5%) too large; Zn 2p was, on average over 2 shifts, 0.07 eV (5%) too small; In 3d was, in one shift, within 0.01 eV (1%); O 1s was, on average over 15 shifts, 0.02 eV (1%) off. In r²SCAN, a cell of twice the area moved six shifts in three clean stacks by up to 0.04 eV (4% of a shift of 1 eV), and a 4 × 4 mesh of k-points by up to 0.01. A shift between two layers includes this model's interface dipole. Its error can only be judged from the band offsets, which have the functional's own error too. Over this study's defects the size checks average 0.02, 0.03 and 0.07 eV at charges 0, ±1 and ±2 (about 9, 3 and 6% of the initial-state changes), though far-reaching forms have none. At ±3 and ±4, where few have one, the correction for the defect's images averages 0.4 eV (25%). No higher charge has one, so those are the least sure. ", "notes": ["With the defect in charge +2, O64 lies 1.3 Å from its own site in the clean stack; 6 bonds beyond the defect's own atoms have formed or broken, so the changes include a rearrangement of the stack.", "No value is given where the far atoms' levels don't move as a lone hole would move them, so that its images can't be removed. That is so in PBEsol for Ga37 in charge +2."], "conventions": "A shift is positive where the binding energy is higher, and counts from a layer's mean line in the clean stack: Ga 2p, Zn 2p, In 3d and O 1s from that of the amorphous InGa₃Zn₂O₈ and O 1s from that of the amorphous Al₂O₃. A mean line is that of the layer's regular inner atoms, with their mean initial state and the mean screening of up to three of them. A shift's initial-state part is that of the core's Kohn–Sham level in the ground state, and its final-state part is the rest, which comes from how the hole is screened. Where both layers have an element, each atom's shift counts from the layer in which it lies. No shift between the two layers is given, since this model's interface dipole is probably far from a real stack's. Each binding energy is calculated as a difference from the same line in a gas, and put on an absolute scale by the measured Zn 2p₃/₂ at 1029.1 eV in Zn (as given in J. Chem. Phys., 68, 696, 1978) and O 1s at 539.9 eV in H₂O (as given in Huang, J. Chem. Theory Comput., 20, 7990, 2024). A shift uses no measured value. The valence edge of amorphous InGa₃Zn₂O₈ is its bulk's, at the layer's middle in the clean stack, in each functional's own bands, and a crystal's includes spin–orbit coupling. Its distance from this cell's last filled level is our DFT code's, with r²SCAN's for PBEsol. A measurement from the Fermi level is higher by that level's height over the edge. An IAO charge is an atom's charge in our DFT code's intrinsic atomic orbitals, in HSE06, without the hole. Atoms keep their numbers in the clean stack. A depth counts from the plane that divides two layers, which an interface's own atoms can lie on either side of. Interface 1 is amorphous InGa₃Zn₂O₈ under amorphous Al₂O₃. Interface 2 is amorphous InGa₃Zn₂O₈ over amorphous Al₂O₃. Added atoms follow the last. A change is an atom's binding energy with the defect, less its own in the clean stack. Places in Å count from the defect's centre, with z across the layers. A size check is what a cell of twice the area, relaxed again, would add to a line's initial-state part, going by the potential at that atom in our DFT code's HSE06. The values don't include it.", "mean_lines_of_the_clean_stack": [{"line": "In 3d", "layer": "amorphous InGa₃Zn₂O₈", "inner_atoms": 6, "of_which_a_hole_counts_in_the_mean": 3, "shift_eV": "the zero", "In 3d binding energy from the valence edge of amorphous InGa₃Zn₂O₈, less that of gaseous InCl₃ from the vacuum, eV": {"HSE06": -11.11, "r²SCAN": -10.33, "PBEsol": -10.08}, "standard_deviation_of_their_initial_state_shifts_in_PBEsol_eV": 0.2, "slope_of_the_layer's_initial_state_shifts_along_z_in_PBEsol_eV_per_nm": 0.11, "part of the line that is screening by the other layers, in the continuum model, eV": 0.02}, {"line": "Ga 2p", "layer": "amorphous InGa₃Zn₂O₈", "inner_atoms": 18, "of_which_a_hole_counts_in_the_mean": 3, "shift_eV": "the zero", "Ga 2p binding energy from the valence edge of amorphous InGa₃Zn₂O₈, less that of gaseous GaCl₃ from the vacuum, eV": {"HSE06": -11.05, "r²SCAN": -10.27, "PBEsol": -10.0}, "standard_deviation_of_their_initial_state_shifts_in_PBEsol_eV": 0.25, "slope_of_the_layer's_initial_state_shifts_along_z_in_PBEsol_eV_per_nm": 0.11, "part of the line that is screening by the other layers, in the continuum model, eV": 0.03}, {"line": "Zn 2p", "layer": "amorphous InGa₃Zn₂O₈", "inner_atoms": 12, "of_which_a_hole_counts_in_the_mean": 3, "shift_eV": "the zero", "Zn 2p₃/₂ binding energy from the valence edge of amorphous InGa₃Zn₂O₈, eV": {"HSE06": 1019.13, "r²SCAN": 1019.85, "PBEsol": 1019.98}, "standard_deviation_of_their_initial_state_shifts_in_PBEsol_eV": 0.38, "slope_of_the_layer's_initial_state_shifts_along_z_in_PBEsol_eV_per_nm": 0.11, "part of the line that is screening by the other layers, in the continuum model, eV": 0.04}, {"line": "O 1s", "layer": "amorphous InGa₃Zn₂O₈", "inner_atoms": 45, "of_which_a_hole_counts_in_the_mean": 3, "shift_eV": "the zero", "O 1s binding energy from the valence edge of amorphous InGa₃Zn₂O₈, eV": {"HSE06": 528.02, "r²SCAN": 528.86, "PBEsol": 529.22}, "standard_deviation_of_their_initial_state_shifts_in_PBEsol_eV": 0.39, "slope_of_the_layer's_initial_state_shifts_along_z_in_PBEsol_eV_per_nm": 0.11, "part of the line that is screening by the other layers, in the continuum model, eV": 0.03}, {"line": "O 1s", "layer": "amorphous Al₂O₃", "inner_atoms": 39, "of_which_a_hole_counts_in_the_mean": 3, "shift_eV": "the zero", "standard_deviation_of_their_initial_state_shifts_in_PBEsol_eV": 0.45, "slope_of_the_layer's_initial_state_shifts_along_z_in_PBEsol_eV_per_nm": -0.11, "part of the line that is screening by the other layers, in the continuum model, eV": -0.04}], "the_same_atoms_in_the_clean_stack": [{"atom": "Ga37", "place": "5.2 Å into the amorphous InGa₃Zn₂O₈ from interface 2", "bonds_angstrom": {"O131": 1.879, "O203": 1.888, "O242": 1.909, "O64": 1.927, "O100": 1.964}, "iao_charge": 1.02, "Ga 2p shift, eV": {"HSE06": -0.15, "r²SCAN": -0.15, "PBEsol": -0.16}, "parts_of_PBEsol's_shift_eV": {"initial_state": -0.17, "final_state": 0.01}}, {"atom": "Zn57", "place": "5.9 Å into the amorphous InGa₃Zn₂O₈ from interface 2", "bonds_angstrom": {"O127": 1.97, "O100": 2.039, "O242": 2.047, "O140": 2.071}, "iao_charge": 1.53, "Zn 2p shift, eV": {"HSE06": 0.35, "r²SCAN": 0.32, "PBEsol": 0.29}, "parts_of_PBEsol's_shift_eV": {"initial_state": 0.19, "final_state": 0.1}}, {"atom": "In36", "place": "5.4 Å into the amorphous InGa₃Zn₂O₈ from interface 1", "bonds_angstrom": {"O75": 2.079, "O261": 2.158, "O206": 2.169, "O245": 2.198, "O242": 2.207, "O70": 2.402}, "iao_charge": 1.21, "In 3d shift, eV": {"HSE06": 0.11, "r²SCAN": 0.13, "PBEsol": 0.11}, "parts_of_PBEsol's_shift_eV": {"initial_state": 0.08, "final_state": 0.03}}, {"atom": "O232", "place": "4.6 Å into the amorphous InGa₃Zn₂O₈ from interface 2", "bonds_angstrom": {"Ga16": 1.807, "Ga4": 1.993, "In23": 2.247}, "bond_angles_degrees": [85, 119, 124], "iao_charge": -0.86, "O 1s shift, eV": {"HSE06": -0.41, "r²SCAN": -0.42, "PBEsol": -0.41}, "parts_of_PBEsol's_shift_eV": {"initial_state": -0.36, "final_state": -0.05}}, {"atom": "O64", "place": "6.1 Å into the amorphous InGa₃Zn₂O₈ from interface 2", "bonds_angstrom": {"Ga17": 1.828, "Ga29": 1.872, "Ga37": 1.927}, "bond_angles_degrees": [106, 127, 127], "iao_charge": -0.76, "O 1s shift, eV": {"HSE06": 0.52, "r²SCAN": 0.51, "PBEsol": 0.45}, "parts_of_PBEsol's_shift_eV": {"initial_state": 0.23, "final_state": 0.22}}], "with_the_defect": [{"charge": "+2", "net_spin_moment_mu_B": 0, "Fermi levels at which our DFT code's HSE06 has it lowest of the charges that stayed at the defect, in eV over the valence edge of amorphous InGa₃Zn₂O₈ where that layer comes nearest, in a gap of 2.86 eV": [0.0, 2.75], "place": "6.5 Å into the amorphous InGa₃Zn₂O₈ from interface 2", "new_bonds_angstrom": {"Ga24–O110": 2.22, "Ga29–O104": 1.96, "Ga29–O261": 1.99, "In33–O195": 2.45, "In36–O64": 2.16, "Zn46–O136": 2.17, "Zn57–O232": 2.01}, "broken_bonds_angstrom": {"Ga29–O64": 3.14, "Zn46–O77": 2.76}, "atoms_with_a_hole": [{"atom": "Ga37", "which": "2.0 Å from the defect's centre", "place": "5.2 Å into the amorphous InGa₃Zn₂O₈ from interface 2", "bonds_angstrom": {"O203": 1.802, "O64": 1.84, "O100": 1.864, "O131": 1.868}, "iao_charge": 1.08, "Ga 2p shift, eV": {"HSE06": 0.97, "r²SCAN": 0.91}, "change_eV": {"HSE06": 1.12, "r²SCAN": 1.06}}, {"atom": "Zn57", "which": "2.6 Å from the defect's centre", "place": "5.6 Å into the amorphous InGa₃Zn₂O₈ from interface 2", "bonds_angstrom": {"O100": 1.892, "O127": 1.972, "O232": 2.007, "O140": 2.022}, "iao_charge": 1.52, "Zn 2p shift, eV": {"HSE06": 1.18, "r²SCAN": 1.08, "PBEsol": 1.01}, "parts_of_PBEsol's_shift_eV": {"initial_state": 1.08, "final_state": -0.07}, "change_eV": {"HSE06": 0.83, "r²SCAN": 0.76, "PBEsol": 0.72}, "parts_of_PBEsol's_change_eV": {"initial_state": 0.89, "final_state": -0.17}}, {"atom": "In36", "which": "2.4 Å from the defect's centre", "place": "5.3 Å into the amorphous InGa₃Zn₂O₈ from interface 1", "bonds_angstrom": {"O75": 2.055, "O245": 2.091, "O206": 2.095, "O64": 2.158, "O70": 2.324, "O261": 2.427}, "iao_charge": 1.23, "In 3d shift, eV": {"HSE06": 0.59, "r²SCAN": 0.56, "PBEsol": 0.51}, "parts_of_PBEsol's_shift_eV": {"initial_state": 0.48, "final_state": 0.03}, "change_eV": {"HSE06": 0.47, "r²SCAN": 0.43, "PBEsol": 0.41}, "parts_of_PBEsol's_change_eV": {"initial_state": 0.4, "final_state": 0.01}}, {"atom": "O232", "which": "4.6 Å from the defect's centre", "place": "4.6 Å into the amorphous InGa₃Zn₂O₈ from interface 2", "bonds_angstrom": {"Ga16": 1.821, "Zn57": 2.007, "Ga4": 2.097, "In23": 2.241}, "iao_charge": -0.93, "O 1s shift, eV": {"HSE06": 0.44, "r²SCAN": 0.4, "PBEsol": 0.37}, "parts_of_PBEsol's_shift_eV": {"initial_state": 0.4, "final_state": -0.03}, "change_eV": {"HSE06": 0.86, "r²SCAN": 0.83, "PBEsol": 0.78}, "parts_of_PBEsol's_change_eV": {"initial_state": 0.76, "final_state": 0.02}}, {"atom": "O64", "which": "1.5 Å from the defect's centre", "place": "6.6 Å into the amorphous InGa₃Zn₂O₈ from interface 2", "bonds_angstrom": {"Ga37": 1.84, "Ga17": 1.933, "In36": 2.158}, "bond_angles_degrees": [100, 129, 131], "iao_charge": -0.78, "O 1s shift, eV": {"HSE06": 1.09, "r²SCAN": 1.01, "PBEsol": 0.89}, "parts_of_PBEsol's_shift_eV": {"initial_state": 0.94, "final_state": -0.05}, "change_eV": {"HSE06": 0.57, "r²SCAN": 0.51, "PBEsol": 0.44}, "parts_of_PBEsol's_change_eV": {"initial_state": 0.71, "final_state": -0.27}}], "near_atoms_angstrom": {"O64": [-1.36, -0.71, 0.05], "Ga37": [-0.42, -1.47, -1.33], "In36": [-0.93, -0.56, 2.16], "Zn57": [2.44, -0.17, -0.95], "O100": [1.31, -1.25, -2.01], "O131": [-1.5, -0.46, -2.47], "O237": [0.26, 2.81, 0.78], "O206": [0.83, 0.35, 2.84], "Ga17": [-2.91, -0.1, -0.91], "In33": [-1.26, 2.98, -0.55], "O261": [-0.3, -2.86, 1.71], "O127": [2.79, 1.76, -0.73], "Zn45": [-0.33, 1.03, -3.23], "O140": [3.29, -0.45, 0.87], "O247": [-0.15, 2.61, -2.29], "O75": [-1.75, 1.22, 2.78], "O243": [-2.87, 1.71, -1.05], "O232": [4.15, 0.12, -1.95]}, "PBEsol's initial-state changes of the near atoms' lines, with no hole, eV": {"O64 1s": 0.71, "Ga37 2p": 1.07, "In36 3d": 0.4, "Zn57 2p": 0.89, "O100 1s": 1.21, "O131 1s": 1.15, "O237 1s": 0.43, "O206 1s": 0.39, "Ga17 2p": 0.4, "In33 3d": 0.3, "O261 1s": 0.94, "O127 1s": 0.4, "Zn45 2p": 0.8, "O140 1s": 0.49, "O247 1s": 0.39, "O75 1s": 0.21, "O243 1s": -0.09}}, {"charge": "0", "net_spin_moment_mu_B": 0, "Fermi levels at which our DFT code's HSE06 has it lowest of the charges that stayed at the defect, in eV over the valence edge of amorphous InGa₃Zn₂O₈ where that layer comes nearest, in a gap of 2.86 eV": [2.75, 2.86], "place": "6.5 Å into the amorphous InGa₃Zn₂O₈ from interface 2", "new_bonds_angstrom": {"Ga17–O131": 2.11, "In36–O64": 2.41, "Zn57–O237": 2.18}, "broken_bonds_angstrom": {"Zn57–O100": 2.9}, "atoms_with_a_hole": [{"atom": "Ga37", "which": "1.6 Å from the defect's centre", "place": "5.4 Å into the amorphous InGa₃Zn₂O₈ from interface 2", "bonds_angstrom": {"O203": 1.917, "O100": 1.941, "O131": 1.999, "O64": 2.09, "Zn57": 2.557}, "iao_charge": 0.47, "Ga 2p shift, eV": {"HSE06": -0.68, "r²SCAN": -0.63, "PBEsol": -0.53}, "parts_of_PBEsol's_shift_eV": {"initial_state": 0.13, "final_state": -0.66}, "change_eV": {"HSE06": -0.52, "r²SCAN": -0.48, "PBEsol": -0.37}, "parts_of_PBEsol's_change_eV": {"initial_state": 0.3, "final_state": -0.67}, "size_check_eV": 0.0}, {"atom": "Zn57", "which": "1.5 Å from the defect's centre", "place": "6.5 Å into the amorphous InGa₃Zn₂O₈ from interface 2", "bonds_angstrom": {"O127": 1.981, "O237": 2.181, "O140": 2.231, "Ga37": 2.557}, "iao_charge": 1.29, "Zn 2p shift, eV": {"HSE06": 0.06, "r²SCAN": 0.1, "PBEsol": 0.13}, "parts_of_PBEsol's_shift_eV": {"initial_state": 0.72, "final_state": -0.59}, "change_eV": {"HSE06": -0.29, "r²SCAN": -0.22, "PBEsol": -0.17}, "parts_of_PBEsol's_change_eV": {"initial_state": 0.53, "final_state": -0.7}, "size_check_eV": -0.01}, {"atom": "In36", "which": "2.3 Å from the defect's centre", "place": "5.4 Å into the amorphous InGa₃Zn₂O₈ from interface 1", "bonds_angstrom": {"O75": 2.063, "O261": 2.164, "O245": 2.187, "O206": 2.195, "O70": 2.368, "O64": 2.413}, "iao_charge": 1.13, "In 3d shift, eV": {"HSE06": 0.19, "r²SCAN": 0.21, "PBEsol": 0.18}, "parts_of_PBEsol's_shift_eV": {"initial_state": 0.37, "final_state": -0.19}, "change_eV": {"HSE06": 0.08, "r²SCAN": 0.08, "PBEsol": 0.07}, "parts_of_PBEsol's_change_eV": {"initial_state": 0.29, "final_state": -0.22}, "size_check_eV": -0.02}, {"atom": "O232", "which": "4.6 Å from the defect's centre", "place": "4.6 Å into the amorphous InGa₃Zn₂O₈ from interface 2", "bonds_angstrom": {"Ga16": 1.791, "Ga4": 1.934, "In23": 2.148}, "bond_angles_degrees": [89, 124, 128], "iao_charge": -0.82, "O 1s shift, eV": {"HSE06": -0.57, "r²SCAN": -0.57, "PBEsol": -0.53}, "parts_of_PBEsol's_shift_eV": {"initial_state": -0.61, "final_state": 0.08}, "change_eV": {"HSE06": -0.16, "r²SCAN": -0.14, "PBEsol": -0.12}, "parts_of_PBEsol's_change_eV": {"initial_state": -0.25, "final_state": 0.13}, "size_check_eV": -0.11}, {"atom": "O64", "which": "2.3 Å from the defect's centre", "place": "6.5 Å into the amorphous InGa₃Zn₂O₈ from interface 2", "bonds_angstrom": {"Ga17": 1.887, "Ga29": 1.898, "Ga37": 2.09, "In36": 2.413}, "iao_charge": -0.77, "O 1s shift, eV": {"HSE06": 0.3, "r²SCAN": 0.3, "PBEsol": 0.31}, "parts_of_PBEsol's_shift_eV": {"initial_state": 0.49, "final_state": -0.18}, "change_eV": {"HSE06": -0.22, "r²SCAN": -0.2, "PBEsol": -0.14}, "parts_of_PBEsol's_change_eV": {"initial_state": 0.27, "final_state": -0.41}, "size_check_eV": -0.03}], "near_atoms_angstrom": {"Zn57": [1.41, 0.57, -0.04], "Ga37": [-0.08, -1.2, -1.12], "O64": [-1.83, -1.41, -0.01], "In36": [-0.84, -0.69, 2.07], "O237": [0.53, 2.4, 0.75], "O131": [-1.45, -0.43, -2.35], "In33": [-1.13, 2.62, -0.47], "O100": [1.27, -0.96, -2.5], "O261": [0.09, -2.61, 1.7], "O206": [0.83, 0.35, 3.04], "Zn45": [0.05, 0.75, -3.08], "O75": [-1.7, 1.15, 2.45], "Ga17": [-3.03, -0.3, -0.95], "O140": [3.16, -0.28, 1.06], "O247": [-0.09, 2.47, -2.26], "O243": [-2.86, 1.55, -0.93], "O127": [2.8, 1.84, -0.66], "O232": [4.2, 0.19, -1.95]}, "PBEsol's initial-state changes of the near atoms' lines, with no hole, eV": {"Zn57 2p": 0.53, "Ga37 2p": 0.3, "O64 1s": 0.27, "In36 3d": 0.29, "O237 1s": 0.83, "O131 1s": 0.14, "In33 3d": 0.37, "O100 1s": -0.63, "O261 1s": 0.1, "O206 1s": 0.12, "Zn45 2p": -0.04, "O75 1s": 0.16, "Ga17 2p": -0.08, "O140 1s": -0.12, "O247 1s": 0.15, "O243 1s": -0.2, "O127 1s": -0.12}}], "agreement_of_the_functionals_on_the_changes": {"margin": 0.1, "all methods": {"on_each_atom's_sign": {"agree": 9, "disagree": 0, "too_close_to_tell": 1}, "on_each_pair's_order": {"agree": 40, "disagree": 0, "too_close_to_tell": 5}}, "r²SCAN against HSE06": {"on_each_atom's_sign": {"agree": 9, "disagree": 0, "too_close_to_tell": 1}, "on_each_pair's_order": {"agree": 40, "disagree": 0, "too_close_to_tell": 5}, "mean_difference": -0.011, "mean_absolute_difference_as_percent_of_the_mean_size": 8.0, "mean_absolute_difference_in_changes_between_atoms_as_percent_of_their_mean_size": 8.4}, "PBEsol against HSE06": {"on_each_atom's_sign": {"agree": 8, "disagree": 0, "too_close_to_tell": 1}, "on_each_pair's_order": {"agree": 31, "disagree": 0, "too_close_to_tell": 5}, "mean_difference": 0.0, "mean_absolute_difference_as_percent_of_the_mean_size": 19.5, "mean_absolute_difference_in_changes_between_atoms_as_percent_of_their_mean_size": 20.1}}, "median minutes for one hole on 32 CPUs, with each functional starting from the last one's orbitals": {"PBEsol": 7.6, "r²SCAN": 5.3, "HSE06": 62.6}, "run_times": ["single points of the ground state in VASP, in PBEsol, then r²SCAN, then HSE06, 3 runs (269 to 270 atoms): 5,220 to 6,343 s each on 32 vCPUs (AMD EPYC).", "single points with a core hole in VASP, in PBEsol, then r²SCAN, then HSE06, 28 runs (269 to 270 atoms): 3,275 to 7,929 s each on 32 vCPUs (AMD EPYC, Intel Xeon)."]}